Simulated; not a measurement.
{"formula": "CdIn2O4", "space_group": "Fd-3m", "property": "an insulator's gap by self-consistent GW, with excitons in the screening", "method": {"name": "QSGW with the vertex, starting from the crystal as relaxed in r²SCAN", "program": "VASP 6.6.1; our DFT code", "as_run": ["QSGW with the vertex, by VASP on top of our DFT code's G₀W₀, on the structure that r²SCAN relaxed in our DFT code, without spin–orbit coupling or phonons. Starting from HSE06, the levels and orbitals are iterated in both G and the screening, first plainly and then with the attraction between electrons and holes in the screening."], "by_quantity": ["band gap, least direct gap: QSGW with the vertex"], "in_general": "Quasiparticle self-consistent GW, with a vertex that adds the attraction between electrons and holes to its screening, and so removes most of plain QSGW's excess. A like method missed measured gaps by 0.3 eV on average over 101 crystals (Großmann and colleagues, 2025). Spin–orbit coupling and phonons, which both narrow gaps, are left out. Our DFT code calculates the first step and VASP the further cycles. Our own scripts extrapolate the first step in plane waves and k-points, add the cycles' change, corrected for their coarse mesh, and interpolate onto denser bands.", "caveats": ["The vertex's step is from 8 k-points, with 62 filled bands and 20 empty ones. The numerical error is about ±0.29 eV, its largest part from the vertex's bands and cycles.", "It is calculated as a normal spinel, with all the Cd on the tetrahedral sites. Real samples can be partly inverted."]}, "notes": ["QSGW with the vertex, by VASP on top of our DFT code's G₀W₀, on the structure that r²SCAN relaxed in our DFT code, without spin–orbit coupling or phonons. Starting from HSE06, the levels and orbitals are iterated in both G and the screening, first plainly and then with the attraction between electrons and holes in the screening.", "The attraction between electrons and holes makes the electrons screen more strongly, and that is what narrows the gap."], "values": {"band_gap_by_QSGW_with_the_vertex_in_eV": 3.75, "least_direct_gap_by_QSGW_with_the_vertex_in_eV": 3.84}, "structure": {"origin_choice": 2, "cell": {"a": 9.201}, "sites": [["Cd", "8a", 0.125, 0.125, 0.125], ["In", "16d", 0.5, 0.5, 0.5], ["O", "32e", 0.2631, 0.2631, 0.2631]], "relaxed_in": "r²SCAN", "starting_structure": "a measured one from the Crystallography Open Database"}, "notes_on_the_results": {"notes": ["Band gap by QSGW with the vertex: 3.75 eV, indirect, from L to Γ. The least direct gap is 3.84 eV, at Γ.", "Between the two edge states HSE06 gives a gap of 2.53 eV, one step of GW from it gives 3.26, QSGW gives 4.12 and QSGW with the vertex gives 3.75.", "Spin–orbit coupling changes r²SCAN's gap by under 0.02 eV, which isn't included."], "on_the_method": {"uncertainty_of_the_calculation": {"band gap": "0.29 eV"}}}, "run_times": {"this_calculation": ["Our DFT code, G₀W₀@HSE06 quasiparticle energies with their ground state, 2 runs (14 atoms, 512 bands, 100 eV screening cutoff): 29 s (16 k-points) and 35 s (3×3×3 k-mesh) on 4 vCPUs (AMD EPYC).", "Our DFT code, G₀W₀@r²SCAN quasiparticle energies with their ground state, 4 runs (14 atoms, 4 k-points): from 6 s (512 bands, 100 eV screening cutoff) to 39 s (1,940 bands, 260 eV screening cutoff) on 4 vCPUs (AMD EPYC), summing to 71 s.", "Our DFT code, r²SCAN single point with band energies (14 atoms, 4×4×4 k-mesh, bands at 4 k-points): 5 s on 4 vCPUs (Intel Xeon 6975P-C).", "Our DFT code, r²SCAN+SOC single point with band energies (14 atoms, 4×4×4 k-mesh, with a search for the band edges over many further k-points): 12 s on 16 vCPUs (Intel Xeon)."]}}